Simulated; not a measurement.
{"formula": "MgNiFe4O8", "space_group": "C2/m", "property": "infrared spectrum", "method": {"name": "r²SCAN+U (U = 2.4 eV on Ni and 2.5 eV on Fe), from the harmonic vibrations at Γ and the Born charges, with those charges from Berry phases, and with the electronic permittivity in HSE06", "program": "dft", "known_error": "In our tests of r²SCAN on 200 measured infrared and Raman lines of 41 crystals, half of the frequencies were within 1.6% and nine in ten within 7%, soft ones worst, but no intensity was compared with a measurement; none of those tests was on a magnet."}, "notes": ["In our tests HSE06's electronic permittivity was 5% below the measured one in MnO, and 7 to 25% below PBEsol+U's in four oxides.", "By symmetry, the optical modes are 9Ag + 6Bg, seen in Raman spectra alone; and 10Au + 14Bu, seen in infrared spectra alone.", "Only a few kinds of bond are examined in naming a mode's motion, so it may also stretch others.", "The lines are at their harmonic, transverse frequencies. Stability away from Γ wasn't calculated. Intensities are areas, averaged over directions and for a mole of the formula as it's written. A relative one has the largest as 100, and is null where symmetry forbids the line. Brackets give the direction of the field that is absorbed. Only the main shares of the kinetic energy are given.", "The remaining notes are on the crystal's structure and ground state.", "In our tests on oxides, the gap in r²SCAN with a U missed measured ones by 0.5 eV on average, and was about as often too wide as too narrow.", "r²SCAN+U can choose the wrong magnetic order, or give one to a crystal that really has none."], "values": {"infrared_active_lines": 24, "strongest_line_cm-1": 338, "its_intensity_km_per_mol": 2244, "total_intensity_km_per_mol": 11464, "highest_polar_longitudinal_frequency_cm-1": 720, "lines": [{"frequency_cm-1": 148, "symmetry": "Au (∥ b)", "relative_intensity": 0, "raman_active": false, "kinetic_energy": "Fe 72%, Ni 19%"}, {"frequency_cm-1": 155, "symmetry": "Au (∥ b)", "relative_intensity": 3, "raman_active": false, "kinetic_energy": "Fe 75%"}, {"frequency_cm-1": 169, "symmetry": "Bu (⊥ b)", "relative_intensity": 1, "raman_active": false, "kinetic_energy": "Ni 50%, Fe 23%"}, {"frequency_cm-1": 184, "symmetry": "Au (∥ b)", "relative_intensity": 2, "raman_active": false, "kinetic_energy": "Fe 87%"}, {"frequency_cm-1": 195, "symmetry": "Bu (⊥ b)", "relative_intensity": 2, "raman_active": false, "kinetic_energy": "Ni 42%, Fe 41%, O 16%"}, {"frequency_cm-1": 209, "symmetry": "Bg", "relative_intensity": null, "raman_active": true, "kinetic_energy": "Fe 77%, O 23%"}, {"frequency_cm-1": 215, "symmetry": "Ag", "relative_intensity": null, "raman_active": true, "kinetic_energy": "Fe 78%, O 22%"}, {"frequency_cm-1": 218, "symmetry": "Bu (⊥ b)", "relative_intensity": 2, "raman_active": false, "kinetic_energy": "Fe 58%, O 23%, Mg 17%"}, {"frequency_cm-1": 219, "symmetry": "Ag", "relative_intensity": null, "raman_active": true, "kinetic_energy": "Fe 79%, O 21%"}, {"frequency_cm-1": 248, "symmetry": "Au (∥ b)", "relative_intensity": 0, "raman_active": false, "kinetic_energy": "Ni 40%, Fe 29%, Mg 20%"}, {"frequency_cm-1": 257, "symmetry": "Bu (⊥ b)", "relative_intensity": 5, "raman_active": false, "kinetic_energy": "Fe 49%, Mg 29%, Ni 15%"}, {"frequency_cm-1": 319, "symmetry": "Ag", "relative_intensity": null, "raman_active": true, "kinetic_energy": "O 99%"}, {"frequency_cm-1": 323, "symmetry": "Bg", "relative_intensity": null, "raman_active": true, "kinetic_energy": "O 100%"}, {"frequency_cm-1": 332, "symmetry": "Bg", "relative_intensity": null, "raman_active": true, "kinetic_energy": "O 100%", "motion": "stretches Fe–O"}, {"frequency_cm-1": 336, "symmetry": "Bg", "relative_intensity": null, "raman_active": true, "kinetic_energy": "O 100%"}, {"frequency_cm-1": 338, "symmetry": "Au (∥ b)", "relative_intensity": 100, "raman_active": false, "kinetic_energy": "O 79%, Fe 16%", "motion": "stretches Fe–O"}, {"frequency_cm-1": 344, "symmetry": "Ag", "relative_intensity": null, "raman_active": true, "kinetic_energy": "O 98%"}, {"frequency_cm-1": 352, "symmetry": "Bu (⊥ b)", "relative_intensity": 19, "raman_active": false, "kinetic_energy": "Fe 42%, Ni 34%, O 22%"}, {"frequency_cm-1": 365, "symmetry": "Bu (⊥ b)", "relative_intensity": 43, "raman_active": false, "kinetic_energy": "Fe 46%, O 42%"}, {"frequency_cm-1": 374, "symmetry": "Au (∥ b)", "relative_intensity": 0, "raman_active": false, "kinetic_energy": "O 63%, Ni 16%"}, {"frequency_cm-1": 381, "symmetry": "Bu (⊥ b)", "relative_intensity": 33, "raman_active": false, "kinetic_energy": "Fe 36%, O 33%, Mg 16%"}, {"frequency_cm-1": 396, "symmetry": "Bu (⊥ b)", "relative_intensity": 41, "raman_active": false, "kinetic_energy": "O 64%, Fe 32%", "motion": "stretches Fe–O"}, {"frequency_cm-1": 404, "symmetry": "Bu (⊥ b)", "relative_intensity": 12, "raman_active": false, "kinetic_energy": "O 49%, Mg 30%, Fe 19%"}, {"frequency_cm-1": 404, "symmetry": "Au (∥ b)", "relative_intensity": 3, "raman_active": false, "kinetic_energy": "Mg 50%, O 35%"}, {"frequency_cm-1": 410, "symmetry": "Au (∥ b)", "relative_intensity": 3, "raman_active": false, "kinetic_energy": "O 72%, Fe 27%", "motion": "stretches Fe–O"}, {"frequency_cm-1": 453, "symmetry": "Bu (⊥ b)", "relative_intensity": 16, "raman_active": false, "kinetic_energy": "Mg 71%, Fe 21%"}, {"frequency_cm-1": 470, "symmetry": "Ag", "relative_intensity": null, "raman_active": true, "kinetic_energy": "O 88%"}, {"frequency_cm-1": 481, "symmetry": "Au (∥ b)", "relative_intensity": 0, "raman_active": false, "kinetic_energy": "O 98%"}, {"frequency_cm-1": 484, "symmetry": "Ag", "relative_intensity": null, "raman_active": true, "kinetic_energy": "O 88%", "motion": "stretches Fe–O"}, {"frequency_cm-1": 489, "symmetry": "Bg", "relative_intensity": null, "raman_active": true, "kinetic_energy": "O 85%", "motion": "stretches Fe–O"}, {"frequency_cm-1": 489, "symmetry": "Bu (⊥ b)", "relative_intensity": 3, "raman_active": false, "kinetic_energy": "O 97%"}, {"frequency_cm-1": 534, "symmetry": "Bu (⊥ b)", "relative_intensity": 80, "raman_active": false, "kinetic_energy": "O 85%", "motion": "stretches Fe–O"}, {"frequency_cm-1": 548, "symmetry": "Bu (⊥ b)", "relative_intensity": 76, "raman_active": false, "kinetic_energy": "O 86%", "motion": "stretches Fe–O"}, {"frequency_cm-1": 556, "symmetry": "Ag", "relative_intensity": null, "raman_active": true, "kinetic_energy": "O 92%", "motion": "stretches Fe–O"}, {"frequency_cm-1": 567, "symmetry": "Au (∥ b)", "relative_intensity": 62, "raman_active": false, "kinetic_energy": "O 85%", "motion": "stretches Fe–O"}, {"frequency_cm-1": 577, "symmetry": "Ag", "relative_intensity": null, "raman_active": true, "kinetic_energy": "O 92%", "motion": "stretches Fe–O"}, {"frequency_cm-1": 606, "symmetry": "Bg", "relative_intensity": null, "raman_active": true, "kinetic_energy": "O 92%", "motion": "stretches Fe–O"}, {"frequency_cm-1": 682, "symmetry": "Bu (⊥ b)", "relative_intensity": 3, "raman_active": false, "kinetic_energy": "O 98%", "motion": "stretches Fe–O"}, {"frequency_cm-1": 702, "symmetry": "Ag", "relative_intensity": null, "raman_active": true, "kinetic_energy": "O 100%", "motion": "stretches Fe–O"}]}, "structure": {"cell": {"a": 10.187, "b": 5.934, "c": 5.905, "beta": 124.88}, "sites": [["Mg", "2a", 0, 0, 0], ["Ni", "2c", 0, 0, 0.5], ["Fe", "4f", 0.25, 0.25, 0.5], ["Fe", "4i", 0.3799, 0, 0.1308], ["O", "4i", 0.2472, 0, 0.2627], ["O", "4i", 0.2486, 0, 0.7366], ["O", "8j", 0.0107, 0.2413, 0.2612]], "relaxed_in": "r²SCAN+U (U = 2.4 eV on Ni and 2.5 eV on Fe)", "starting_structure": "a calculated one from the Materials Project"}, "ground_state": {"method": "r²SCAN+U", "program": "dft", "energy_above_hull_meV_per_atom": 1, "magnetic_order": "ferrimagnetic"}, "notes_on_the_results": {"notes": ["The Born charges, as means over directions and each element's atoms, are 2.17 for Mg, 1.91 for Ni, 3.48 for Fe and −2.25 for O. A line's dipole needn't follow from the mean Born charges, since their principal values run from 2.98 to 4.38 for Fe and from −3.22 to −1.43 for O."]}, "run_times": {"this_property": ["r²SCAN+U finite-difference Γ-point phonons with their ground state (14 atoms, 5×5×5 k-mesh, spin-polarised): 4.9 min on 16 vCPUs (Intel Xeon).", "r²SCAN+U single point with Berry-phase polarisation, 9 runs (14 atoms, 5×5×5 k-mesh, spin-polarised): 27 to 43 s each on 4 vCPUs (Intel Xeon), summing to 5.8 min.", "r²SCAN+U single point with Berry-phase polarisation, 17 runs (14 atoms, 5×5×5 k-mesh, spin-polarised): 14 to 31 s each on 16 vCPUs (Intel Xeon), summing to 5.8 min.", "HSE06 single point (14 atoms, 3×3×3 k-mesh, spin-polarised): 19 s on 16 vCPUs (Intel Xeon).", "HSE06 DFPT permittivity and Born charges with their ground state (14 atoms, 3×3×3 k-mesh, further k-points of its own for the field's response, spin-polarised): 6.0 min on 16 vCPUs (Intel Xeon).", "Together these used 4.9 vCPU-hours."]}}